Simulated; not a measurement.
{"formula": "Y5SbS4", "space_group": "Immm", "property": "electric field gradients and quadrupole couplings", "method": {"name": "r²SCAN", "program": "dft", "known_error": "In our tests on 74 crystals, 83 quadrupole couplings of various elements lay typically 10% from the measured ones, and within 25% four times in five, though small ones can be far off."}, "notes": ["The gradients are for atoms at rest. Vzz is the tensor's principal value of largest size. A coupling is the size of eQVzz/h, for the isotope's tabulated quadrupole moment Q (Stone, IAEA, INDC(NDS)-0833, 2021). A site's number counts its element's sites in the structure's order.", "Spin–orbit coupling is left out, which can move the gradients at and beside Sb. In our tests it moved some heavy elements' by next to nothing, and Bi's in Bi₂Se₃ by over half."], "caution": "Some of these results are doubtful; see the notes after them.", "structure": {"cell": {"a": 4.007, "b": 5.713, "c": 20.005}, "sites": [["Y", "2a", 0, 0, 0], ["Y", "4i", 0, 0, 0.1994], ["Y", "4i", 0, 0, 0.3895], ["Sb", "2d", 0.5, 0, 0.5], ["S", "4j", 0.5, 0, 0.1016], ["S", "4j", 0.5, 0, 0.2952]], "relaxed_in": "r²SCAN", "starting_structure": "a calculated one from the Alexandria database"}, "values": {"sites": {"Y1": {"Vzz_1e21_V_per_m2": -8.95, "asymmetry": 0.05}, "Y2": {"Vzz_1e21_V_per_m2": 2.95, "asymmetry": 0.32}, "Y3": {"Vzz_1e21_V_per_m2": 4.05, "asymmetry": 0.06}, "Sb": {"Vzz_1e21_V_per_m2": -3.94, "asymmetry": 0.5, "Vzz_axis": "along b (towards a neighbouring Y)", "isotope": "121Sb", "quadrupole_coupling_size_MHz": 51.7, "highest_NQR_line_MHz": 14.9}, "S1": {"Vzz_1e21_V_per_m2": 0.2, "asymmetry": 0.97, "isotope": "33S", "quadrupole_coupling_size_MHz": 0.334, "highest_NQR_line_MHz": 0.191}, "S2": {"Vzz_1e21_V_per_m2": 1.27, "asymmetry": 0.69, "isotope": "33S", "quadrupole_coupling_size_MHz": 2.13, "highest_NQR_line_MHz": 1.15}}}, "ground_state": {"method": "r²SCAN", "program": "dft", "energy_above_hull_meV_per_atom": 55, "magnetic_order": "none"}, "notes_on_the_results": {"notes": ["By Löwdin's projections, Sb's p orbital along the axis of Vzz holds 1.34 electrons, and the two across it 1.33 each on average. These counts move charge from anions to cations, so they compare only between sites with like neighbours, and to about 0.03 electron. In our tests an imbalance of under 0.2 electron followed the gradient poorly.", "At Y1, Y2, Y3, S1 and S2, a coarser mesh of k-points may change the gradient by up to a quarter, or by 0.04 × 10²¹ V/m² where it is small.", "Where the asymmetry is near 1, Vzz's sign and axis say little."]}, "run_times": {"this_property": ["r²SCAN single point with electric field gradients, 2 runs (10 atoms): 12 s (972 k-points) and 19 s (1,600 k-points) on 16 vCPUs (AMD EPYC).", "r²SCAN single point (10 atoms, 392 k-points): 34 s on 4 vCPUs (AMD EPYC).", "Together these used 11 vCPU-minutes."]}}